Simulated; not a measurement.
{"material": "amorphous Al₀.₅Ge₀.₅O₁.₂₇N₀.₃₂ on GaN", "family": "amorphous insulators on GaN and silicon carbide", "design": {"channel": "GaN", "host": "Al", "guest": "Ge", "share": 0.5, "nitrogen": 0.2}, "what": "band alignment of amorphous Al₀.₅Ge₀.₅O₁.₂₇N₀.₃₂ on GaN(0001)", "method": "The line-up is the mean of 10 stacks in r²SCAN, and the insulator's edges are the median of 6 vibrating cells in dielectric-dependent PBE0. All were quenched with the learned potential PET-MAD. The channel's edges are HSE06's, with spin–orbit coupling. The code is our DFT code, but for the channel's lattice and spin–orbit shift and the permittivity, which are VASP's. The interfaces are abrupt, with no interlayer. A stack has a gap if r²SCAN gives it over 0.3 eV at its one k-point. The others are averaged in, and the barriers are unsound if they are the majority. The optical permittivity is from r²SCAN in VASP.", "check_against_measurements": {"summary": "Barriers for holes were compared with 18 photoemission values from three groups, mostly of simple oxides on GaN. A change of insulator within one group's values was 0.63 eV off, against 1.03 eV for predicting no change, but among the metal oxides alone it was hardly better than predicting no change. Barriers for electrons failed the same check (1.6 eV off, no better than no change), and oxynitrides, the interface's own dipole and the other properties are unchecked.", "properties": {"barrier for holes": {"bar": "missed, with an error in a change of 0.63 eV, where 0.5 was allowed and predicting no change gives 1.03", "least_change_taken_as_resolved": "0.65 eV"}}, "failed": {"barrier for electrons": "an error in a change of 1.63 eV, against a bar of 0.50 and 1.60 for predicting no change"}}, "known_limit": "Against 12 measured cases on GaN and SiC, ten of this method's conduction edges were within about 0.8 eV, as often high as low. MgO's was about 3 eV too low, and that of an oxide of Al and Ti 1.5 eV too high. So a change in the barrier for electrons between insulators was no better than predicting none.", "caveats": ["By our own rule, a cell is partly crystallised if its cations' strongest Bragg peak is over half a perfect crystal's. Glassy ones have 0.15 to 0.4 of it, and some lie between.", "The hybrid's gaps of these glasses can miss those of real films by about 2 eV either way. Silica's is 9.9 eV against a measured 8.9 (Afanas'ev and Stesmans, 2000), and MgO's barriers on GaN are 2.3 eV for holes and 0.1 for electrons, against a measured 1.2 and 2.8 (Supardan and colleagues, 2019)."], "against_photoemission": "This very pair wasn't compared. In the check's Al₂O₃ on GaN, the insulator's conduction edge over the channel's valence edge is 0.13 eV above the median of 3 series of measurements (whose values span 0.8 eV), and the barrier for holes is within 0.1 eV of the median of 2 series of measurements (whose values span 0.8 eV). In the check's Al₀.₆₄Ti₀.₃₆O₁.₆₈ on GaN, the insulator's conduction edge over the channel's valence edge is 1.55 eV above one group's measured value, and the barrier for holes is 0.66 eV above one group's measured value. Nitrogen moves the valence edge, and this design may miss by another amount.", "percent_of_stacks_with_a_gap": 80.0, "channel_gap_ev": 3.154, "values": {"electron_barrier_ev": 1.236, "hole_barrier_ev": 1.107, "insulator_gap_ev": 5.497, "density_g_cm3": 3.471, "optical_permittivity": 2.926}, "standard_errors_of_sampling": {"electron_barrier_ev": 0.177, "hole_barrier_ev": 0.2, "insulator_gap_ev": 0.173, "density_g_cm3": 0.033, "optical_permittivity": 0.03}, "partly_crystallised_but_counted_with_the_rest": {"stacks": "0 of 10", "cells_of_the_glass": "0 of 6"}, "definitions": "The barrier for holes is the channel's valence edge less the insulator's, and that for electrons is the insulator's conduction edge less the channel's. By our own rule, the glass's valence edge passes over one filled level for every 20 anions, which in oxides usually puts it 0.2 to 0.7 eV under the highest, and with nitrogen can put it further. Its conduction edge passes over up to as many empty levels that are spread over fewer than ten atoms.", "run_times": ["r²SCAN and HSE06 on the channel's crystal in our DFT code (4 atoms): 11 s on 16 vCPUs (Intel Xeon).", "melt, quench and vibrations of the glass with PET-MAD, 6 runs (119 atoms): 2,036 to 2,453 s each on 4 vCPUs (AMD EPYC).", "r²SCAN relaxation of the glass in our DFT code, 6 runs (119 atoms): 156 to 549 s each on 16 vCPUs (AMD EPYC, Intel Xeon).", "levels of the glass in our DFT code, once with HSE06 and twice with dielectric-dependent PBE0, 6 runs (119 atoms): 254 to 769 s each on 16 vCPUs (AMD EPYC, Intel Xeon).", "melt and quench of the insulator on the channel with PET-MAD, 10 runs (306 atoms): 815 to 2,734 s each on 16 vCPUs (AMD EPYC, Intel Xeon).", "r²SCAN relaxation of the stack in our DFT code, 10 runs (396 atoms): 399 to 2,126 s each on 16 vCPUs (AMD EPYC, Intel Xeon)."]}